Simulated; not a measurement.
{"formula": "Mg2RhAu", "space_group": "P4/mmm", "property": "optical response and colour of a metal", "method": {"name": "r²SCAN", "program": "dft", "known_error": "In our tests on 21 metals, its reflectance near 633 nm missed the measured one by 4 percentage points in the median, but by 19 to 28 in copper, TiN and AuAl₂, and in an earlier test by 38 in VN."}, "notes": ["The spectrum is that of independent particles, without local fields or spin–orbit coupling. The free electrons' damping isn't calculated, but taken as 0.1 eV. The transitions between bands are smeared by 0.1 eV, and their lifetimes, which would smooth peaks and dips, are left out.", "A reflectance is a flat surface's at normal incidence, and the colour is that of its mirror reflection in daylight. They and ε are means over polarisations. The film is free-standing and has that mean ε, and the sunlight is AM1.5G. The sphere is far smaller than the wavelength, and a value for a range is a mean over photon energy. The dip is the lowest clear local minimum from 390 to 750 nm, and its place is only rough.", "r²SCAN puts the filled d bands of Au too high, so any transitions from them begin too low, in a true metal by some tenths of an eV.", "The lowest plasmon is taken as the first energy at which ε₁ rises through zero with an ε₂ under 2, or under 5 if that zero is sharp. The strongest peak of energy loss can lie far higher. Over 8 eV ε₁ often grazes zero, so the plasmon can be many eV wide, and another zero could have counted. Its energy hasn't been tested against measurement."], "caution": "The crystal's structure or ground state is in some doubt; see the notes after the results.", "structure": {"cell": {"a": 3.238, "c": 6.075}, "sites": [["Mg", "2g", 0, 0, 0.234], ["Rh", "1c", 0.5, 0.5, 0], ["Au", "1d", 0.5, 0.5, 0.5]], "relaxed_in": "r²SCAN", "starting_structure": "a calculated one from the Open Quantum Materials Database"}, "values": {"unscreened_plasma_energy_of_free_electrons_eV": 5.4, "least_unscreened_plasma_energy_over_polarisations_eV": 5.29, "polarisation_of_plasmon_and_onset": "none, as they are those of the mean ε", "lowest_plasmon_eV": 14.08, "interband_onset_eV": null, "reflectance_percent": {"450 nm": 50, "550 nm": 67, "633 nm": 74, "650 nm": 75}, "permittivity_at_633_nm": {"ε1": -16, "ε2": 15}, "dip_in_reflectance": {"wavelength_nm": 450, "reflectance_percent": 50}, "interband_ε2": {"0.5 eV": 39, "0.75 eV": 55, "1 eV": 55, "1.25 eV": 34, "1.5 eV": 31, "2 eV": 14, "3 eV": 11, "5 eV": 3.3}, "plasmonic_quality_−ε1/ε2_at_633_nm": 1.1, "colour_CIELAB": {"L*": 85, "a*": 1, "b*": 14, "C*": 14}, "sunlight_absorbed_by_an_opaque_piece_percent": 31, "daylight_through_a_10_nm_film_percent": 32, "width_of_hyperbolic_range_eV": 0.0, "absorption_of_a_small_sphere_in_water_um2_per_um3": {"400 to 700 nm": 21, "700 to 1350 nm": 3.5}, "mean_interband_ε2_from_800_to_2500_nm": 44}, "ground_state": {"method": "r²SCAN", "program": "dft", "energy_above_hull_meV_per_atom": 0, "magnetic_order": "none"}, "notes_on_the_results": {"notes": ["The free electrons' plasma energy is 5.40 eV (5.5 across c and 5.3 along c). The mean ε₁ first rises through zero at 6.04 eV, but with an ε₂ of 2.9 that is too damped to count as a plasmon. With such a loss a zero counts only if its width is under a fifth of its energy, and this one's width is 3.88 eV. The lowest zero that is sharp, or has little loss, is the plasmon at 14.08 eV.", "Up to 8 eV, the mean ε₂ of the transitions between bands has a local peak of 61 at 0.9 eV. It is already over 1 at 0.3 eV, the lowest energy that is looked at, so no onset is given. A clear window, in which it stays under 1 just above the plasmon, is looked for only where the plasmon lies under 5 eV.", "At 633 nm, depending on the polarisation, it reflects 73% across c and 76% along c, a contrast of 3 points.", "The absorption of a small sphere of it in water has no strong, clear peak between 0.5 and 5 eV, but rises to 133 μm² per μm³ by 5 eV. The sphere's plasmon needs ε₁ near −3.5 and a small ε₂.", "From 7.64 eV to 8 eV, the highest that is looked at, ε₁ is negative for one polarisation and positive for another, and that is the widest of several such stretches. But to count as hyperbolic it has to be larger in size than ε₂ in both, and no such range is 0.05 eV wide. Within that stretch it comes nearest at 7.84 eV, where ε is 0.61 + 2.7i across c and −0.14 + 3.1i along c.", "The remaining notes are on the crystal's structure and ground state.", "Learned potentials relaxed some other structures of this formula and put them higher, and DFT didn't calculate them, so one may still be lower."]}, "run_times": {"this_property": ["r²SCAN single point with independent-particle optics (4 atoms, 968 k-points, 484-point k-mesh for the optics, 54 bands, k·p interpolation between the k-points): 27 s on 4 vCPUs (AMD EPYC)."]}}